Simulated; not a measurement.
{"formula": "Ba2CuTeO6", "space_group": "P-1", "property": "lattice thermal conductivity", "of": {"temperature_K": 600}, "method": {"name": "the phonons' Boltzmann equation with three-phonon, four-phonon and isotope scattering but none by spins, and wave-like tunnelling between branches, on forces from r²SCAN", "program": "The DFT code, phono3py 4.13 and FourPhonon 1.3, with our own scripts for the force constants", "known_error": "In our tests near 300 K, some in PBEsol, crystals that were too anharmonic for this method or had imaginary modes came out at 0.3 to 4 times the measured value."}, "notes": ["The crystal is taken as perfectly ordered, and any mixing of its elements on one kind of site, as in a solid solution, would usually lower the conductivity, and greatly if their masses differ widely.", "The forces are those of the antiferromagnetic state that was calculated, at 0 K. Heat that the spins carry is left out, and so is their scattering of phonons. That scattering would lower the lattice's part, above all where the spins are disordered. In our test at 300 K, MnF₂, MnO and MnTe, and NiO and Fe₂O₃ with a U, came out at 0.7 to 1.4 times their measured conductivities, but Cr₂O₃ at 3.4 times.", "An element's sites are numbered in the order in which the structure lists them.", "Wavevectors q are in the reciprocal axes of the conventional cell.", "The values leave out spin–orbit coupling.", "The remaining notes are on the crystal's structure and ground state.", "r²SCAN can choose the wrong magnetic order, or give one to a crystal that really has none."], "caution": "Some of these results are doubtful; see the notes after them.", "structure": {"cell": {"a": 5.722, "b": 5.878, "c": 10.138, "alpha": 74.19, "beta": 88.72, "gamma": 61.06}, "sites": [["Ba", "2i", 0.1278, 0.7388, 0.3772], ["Ba", "2i", 0.2929, 0.4345, 0.8517], ["Cu", "2i", 0.3962, 0.1837, 0.2152], ["Te", "1a", 0, 0, 0], ["Te", "1f", 0.5, 0, 0.5], ["O", "2i", 0.1547, 0.6386, 0.1251], ["O", "2i", 0.1622, 0.0957, 0.1268], ["O", "2i", 0.1665, 0.1998, 0.3757], ["O", "2i", 0.328, 0.8826, 0.9105], ["O", "2i", 0.3709, 0.2756, 0.5931], ["O", "2i", 0.3798, 0.7963, 0.6418]], "relaxed_in": "r²SCAN", "starting_structure": "a calculated one from the Open Quantum Materials Database"}, "values": {"conductivity_W_per_m_K": null}, "ground_state": {"method": "r²SCAN", "program": "dft", "energy_above_hull_meV_per_atom": 0, "magnetic_order": "antiferromagnetic"}, "notes_on_the_results": {"notes": ["The conductivity isn't settled, since at 600 K the calculated widths of its phonons are on average 9.9% of their frequencies, and we trust this perturbation theory only up to 8%. Without four-phonon scattering, whose calculated rates are unsure once they are so high, the mean width would be 6.5%. The fitted force constants give no imaginary phonon.", "The solution itself came to 0.94 W/(m K), as a mean over directions. That and the figures below may be far off, and count as no values. In our tests, crystals that were too anharmonic mostly came out at 0.4 to 0.9 times their measured conductivities, but CuI at 4 times. The force constants were fitted to the forces in 70 randomly displaced supercells, with Born charges found by perturbation theory with PBEsol+U, on the crystal as relaxed in that, with a U of 7 eV on Cu.", "By direction, the solution came to 1.03 W/(m K) along a, 0.87 along b and 1.03 along c, and its principal values are 0.77, 1.02 and 1.04. The lowest lies 7° from the normal to a and c.", "The heat capacity is 2.74 MJ/(m³ K). In displacements as large as classical thermal motion's, the cubic forces are 23% of the harmonic ones. The strongest bonds set that figure, which says little of a loosely held atom. Over all the modes, most of which carry little heat, the phonons' widths are on average 9.9% of their frequencies, and would be 6.5% without four-phonon scattering. Four-phonon collisions make 28% of the scattering of those that carry the heat.", "Half of the heat is carried by phonons below 47 cm⁻¹, and nine tenths below 346, in a spectrum that reaches 700 and whose widest gap runs from 480 to 555. Half is carried by free paths of over 3.8 nm, in modes that hold 0.72% of the heat capacity. Half is carried by phonons that are faster than 2.2 km/s, and half by those that live longer than 1.8 ps. These medians follow whichever modes still carry the heat, so more scattering can raise them.", "By frequency, in steps of 100 cm⁻¹ from zero, the shares of the heat are 75, 12, 2, 2, 3 and 2%, with 3% above 600. By branch, counted from the lowest at each wavevector, the first 6 carry 23, 24, 17, 3, 3 and 1%, and the other 54 together 28%.", "These are the 8 modes with the largest shares of the heat on this mesh of 315 wavevectors, each with its number of equivalent wavevectors, its frequency, speed and lifetime, and their joint share: branch 3 at q = (0, 0, 1/5), ×2, 35 cm⁻¹, 4.6 km/s, 6.1 ps, 4.1%; branch 3 at q = (1/9, 0, 0), ×2, 38 cm⁻¹, 4.9 km/s, 3.2 ps, 2.7%; branch 3 at q = (1/9, 0, −1/5), ×2, 47 cm⁻¹, 4.8 km/s, 3.3 ps, 2.4%; branch 2 at q = (0, 0, 1/5), ×2, 17 cm⁻¹, 2.6 km/s, 11 ps, 2.3%; branch 2 at q = (1/9, 0, −1/5), ×2, 27 cm⁻¹, 2.9 km/s, 7.8 ps, 2.1%; branch 3 at q = (0, 1/7, 1/5), ×2, 44 cm⁻¹, 4.0 km/s, 3.1 ps, 1.9%; branch 1 at q = (1/9, 0, 0), ×2, 16 cm⁻¹, 2.4 km/s, 8.9 ps, 1.7%; branch 2 at q = (1/9, 1/7, 0), ×2, 24 cm⁻¹, 2.8 km/s, 5.5 ps, 1.7%. The modes nearest Γ also stand for the longer waves that the mesh misses, so their shares, and those of the lowest frequencies, depend on the mesh. The four-phonon rates are sampled at random, so the lifetime and share of a mode that is scattered mostly that way can be far off.", "It would be 24% higher without four-phonon scattering, the same with one isotope of each element, and the same by relaxation times, which treat every collision as resisting the flow. Tunnelling between modes gives 51% of it, or 0.48 W/(m K), which is left out of the shares of the heat above. Our own correction for the longest sound waves, which phono3py's mesh samples poorly, gives 7% of the conductivity. In grains of 100 nm, whose walls scatter every phonon, it is 0.91 W/(m K), or 97% as much. Of the heat in those grains, tunnelling aside, half is carried below 48 cm⁻¹ and nine tenths below 377, and the lowest three branches carry 62%. With the bulk crystal's tunnelling, the conductivity within such a grain is 0.99 W/(m K) along a, 0.84 along b and 0.98 along c. Tunnelling isn't calculated again for the mean values without four-phonon scattering, with one isotope of each element and in grains, but is held at 0.48 W/(m K).", "By the fitted force constants, the lowest optical mode at Γ is 53 cm⁻¹, with 52% of its kinetic energy on O (18% on O1 and 16% on O2), 37% on Ba (21% on Ba1 and 17% on Ba2) and 11% on Cu; and the lowest mode of the waves that double the cell, at q = (0, 0, 1/2), is 35 cm⁻¹, with 56% of its kinetic energy on Ba (47% on Ba1), 21% on Te (21% on Te2) and 18% on O. Under 40 cm⁻¹ the fit can be off by tens of cm⁻¹, and can hide a weak instability.", "At 600 K its phonons are strongly damped. Heat then also shifts their frequencies, which is left out, and can change the value by a third or more.", "A separate calculation of its harmonic spectrum, by frozen waves, found no imaginary mode at its own wavevectors.", "The remaining notes are on the crystal's structure and ground state.", "The crystal's relaxation began in space group C2/m with 20 atoms in the primitive cell, and didn't keep that symmetry.", "Without a U, the gap in r²SCAN of a compound with moments on an open d shell can be several times too narrow."]}, "run_times": {"this_property": ["Drawing of randomly displaced supercells: 5 s on 4 vCPUs (Intel Xeon).", "r²SCAN single point, 74 runs (spin-polarised): from 61 s (120 atoms, 4 k-points) to 6.8 min (200 atoms, 9 k-points) on 16 vCPUs (AMD EPYC), summing to 2.7 h.", "PBEsol+U single point, 3 runs (40 atoms, spin-polarised): from 14 s (16 k-points) to 39 s (84 k-points) on 16 vCPUs (AMD EPYC), summing to 67 s.", "PBEsol+U search for the lowest filling of the orbitals (40 atoms, 6 k-points, spin-polarised, light settings): 31 s on 4 vCPUs (AMD EPYC).", "PBEsol+U relaxation (40 atoms, 16 k-points, spin-polarised, 7 steps): 39 s on 16 vCPUs (AMD EPYC).", "PBEsol+U single point with band energies, 2 runs (40 atoms, 84 k-points, spin-polarised): 47 s (bands at 29 k-points) and 81 s (bands at 85 k-points) on 16 vCPUs (AMD EPYC).", "PBEsol+U DFPT permittivity and Born charges with their ground state (40 atoms, 36 k-points, 96-point k-mesh for the field's response in a reduced basis, spin-polarised): 16 min on 32 vCPUs (Intel Xeon).", "phono3py and FourPhonon, phonon Boltzmann transport with three-phonon scattering and randomly sampled four-phonon processes, after a fit of force constants to given forces (20 atoms, 315 three-phonon q-points): 13 min on 16 vCPUs (AMD EPYC).", "Together these used 56 vCPU-hours."]}}